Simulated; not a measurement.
{"formula": "CuMnO2", "space_group": "C2/m", "property": "refractive index and optical absorption", "method": {"name": "r²SCAN+U by independent particles, moved to HSE06's gap, without excitons, local fields, phonons or spin–orbit coupling", "program": "dft", "known_error": "We have no test on magnets, and in our tests on 54 other crystals with direct gaps over 1.2 eV, it missed the refractive index measured below the gap by 3% on average."}, "notes": ["The onsets share the error of HSE06's gap. In our tests on 44 magnetic insulators of 3d metals, HSE06 missed the measured gap, mostly an edge of absorption, by 0.7 eV on average, and was usually too wide.", "The remaining notes are on the crystal's structure and ground state.", "In our tests on oxides, the gap in r²SCAN with a U missed measured ones by 0.5 eV on average, and was about as often too wide as too narrow.", "r²SCAN+U can choose the wrong magnetic order, or give one to a crystal that really has none."], "caution": "Some of these results are doubtful; see the notes after them.", "structure": {"cell": {"a": 5.617, "b": 2.895, "c": 5.87, "beta": 103.99}, "sites": [["Cu", "2a", 0, 0, 0], ["Mn", "2d", 0, 0.5, 0.5], ["O", "4i", 0.0937, 0, 0.3197]], "relaxed_in": "r²SCAN+U (U = 1.7 eV on Mn)", "starting_structure": "a calculated one from the Materials Project"}, "values": {"refractive_index_at_long_wavelengths": 2.52, "electronic_permittivity": 6.37, "refractive_index_at_589_nm": 2.89, "refractive_index_at_589_nm_by_polarisation": {"at 37° from a": 2.46, "at 26° from c": 2.94, "at 11° from b": 3.22}, "birefringence_at_long_wavelengths": 0.493, "birefringence_at_589_nm": 0.755, "abbe_number": null, "onset_of_direct_absorption_at_1_per_μm_eV": 2.35, "onset_above_band_gap_eV": 0.45, "onset_of_direct_absorption_at_10_per_μm_eV": 2.53, "direct_absorption_at_589_nm_per_μm": 0, "efficiency_of_an_ideal_solar_cell_0.5_μm_thick_by_direct_absorption_percent": 11.9}, "ground_state": {"method": "r²SCAN+U", "program": "dft", "energy_above_hull_meV_per_atom": 0, "magnetic_order": "antiferromagnetic"}, "notes_on_the_results": {"notes": ["Every transition is moved up by 1.22 eV, which makes the least direct gap 2.34 eV, as in HSE06. The band gap in HSE06 is 1.91 eV, and without phonons nothing is absorbed between the two.", "The transition across r²SCAN+U's least direct gap is weak: its Kane energy 2|p|²/m is 0.10 eV, as a mean over polarisations. No transition at that point up to 3.0 eV higher has a mean Kane energy of 1 eV.", "Some polarisation reaches 1 per μm at 2.34 eV, and at 2.49 eV all of them do, a spread of 0.15 eV. The first polarisation lies nearly perpendicular to the ac plane and the last at 13° from c, 82° apart.", "Up to 9 eV, the mean ε₂, smoothed, has peaks of 6.3 at 2.9 eV, 5.3 at 3.5 eV, 7.7 at 5.4 eV and 6.8 at 6.4 eV.", "The mean index rises by 0.6104 from 656 to 486 nm, for an Abbe number of 3.1, which doesn't count, since the crystal absorbs at or near those wavelengths.", "Sunlight (AM1.5G) offers 16.8 mA/cm² above the band gap of 1.91 eV, of which a film 500 nm thick on a mirror, with no reflection at its front, absorbs 8.1 by direct transitions. With only the radiative loss of a perfect absorber with that gap, a film's efficiency would be 11.9%. With so indirect a gap a real film also absorbs with a phonon's help, as silicon does, and could be far more efficient. That is as uncertain as the absorption near the edge.", "The shift exceeds the gap that it corrects, so the strength of the absorption near the edge is uncertain. Where that absorption is strong, the index is uncertain too, even at long wavelengths. In a magnet one shift for all transitions is crude, and those within an ion's own shell, which colour many such crystals, are missing. Its magnetic order, with its orbitals, has less symmetry than the given structure, and so adds to any difference between polarisations. Domains, or warmth, would average that part out.", "The remaining notes are on the crystal's structure and ground state.", "In its magnetic order, a distortion strains the crystal by up to 0.3%, which is averaged out in the structure that is given."]}, "run_times": {"this_property": ["HSE06 single point with band energies (8 atoms, 72 k-points, bands at 5 k-points, spin-polarised): 21 s on 16 vCPUs (AMD EPYC).", "r²SCAN+U single point with independent-particle optics, 2 runs (8 atoms, 420 k-points, spin-polarised): 16 s (1 k-point for the optics, 21 empty bands) and 3.3 min (32 empty bands) on 16 vCPUs (AMD EPYC).", "Together these used 62 vCPU-minutes."]}}